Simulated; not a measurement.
{"formula": "Rb4TlY3O8", "space_group": "R-3m", "property": "effective masses", "method": {"name": "r²SCAN without spin–orbit coupling or phonons, as the bare bands' conductivity masses, averaged over each edge's carriers at 300 K", "program": "The DFT code and BoltzTraP2 26.3.1", "known_error": "In our tests against HSE06 with spin–orbit coupling, r²SCAN's mean masses were 8% off for the electrons of 12 semiconductors and 13% off for the holes of nine, which were mostly too light."}, "notes": ["A carrier's mass is the harmonic mean over directions.", "The distance to the next band is the least at one k-point, among the states within 0.1 eV of the edge.", "The calculated cell is nearly 4 copies of a smaller one. That folds the bands, so the next band can be the same one, brought from another wavevector.", "The remaining notes are on the crystal's structure and ground state.", "The gap in r²SCAN is typically 20 to 30% too narrow, by our tests."], "structure": {"cell": {"a": 6.954, "c": 19.529}, "sites": [["Rb", "3a", 0, 0, 0], ["Rb", "9e", 0.5, 0, 0], ["Tl", "3b", 0, 0, 0.5], ["Y", "9d", 0.5, 0, 0.5], ["O", "6c", 0, 0, 0.2247], ["O", "18h", 0.1634, 0.8366, 0.1062]], "relaxed_in": "r²SCAN", "starting_structure": "a calculated one from the Alexandria database"}, "values": {"electron_mass_mₑ": 0.4, "electron_masses_by_direction_mₑ": {"in the ab plane": 0.34, "along c": 0.61}, "electron_density_of_states_mass_mₑ": 0.4, "effective_density_of_conduction_states_at_300_K_per_cm3": 6.3e+18, "distance_to_the_next_conduction_band_eV": 2.07, "hole_mass_mₑ": 1.8, "hole_masses_by_direction_mₑ": {"in the ab plane": 1.5, "along c": 2.5}, "hole_density_of_states_mass_mₑ": 4.1, "effective_density_of_valence_states_at_300_K_per_cm3": 2.1e+20, "distance_to_the_next_valence_band_eV": 0.19}, "ground_state": {"method": "r²SCAN", "program": "dft", "energy_above_hull_meV_per_atom": 18, "magnetic_order": "none"}, "run_times": {"this_property": ["r²SCAN single point with band energies, 2 runs (16 atoms, 50 k-points): 5 s (bands at 8 k-points) and 10 s (bands at 32 k-points) on 4 vCPUs.", "r²SCAN single point with band energies, 4 runs (16 atoms, 50 k-points): from 10 s (bands at 190 k-points) to 20 s (bands at 320 k-points) on 16 vCPUs, summing to 66 s.", "BoltzTraP2, band interpolation and Boltzmann transport (16 atoms, 8 bands, 402 irreducible k-points): 24 s on 4 vCPUs (AMD EPYC).", "Together these used 20 vCPU-minutes."]}}